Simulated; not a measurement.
{"conductor": "Al (fcc)", "space_group": "Fm-3m (225)", "shape": "a free-standing (111) film", "atoms_in_the_bare_cut's_repeat": "Al17", "nominal_thickness_nm_at_r²SCAN's_lattice": 3.91, "series": ["The (111) films of Al (fcc)"], "about": "The ballistic conductance counts the channels that are open along the current, with the atoms at rest. It's the most that this perfect periodic structure could pass, with ideal contacts, and isn't a resistivity: a real line conducts far less once it's longer than a mean free path, and roughness can scatter its surface's states most.", "method": "Plane-wave PAW DFT in VASP, in r²SCAN, PBEsol and RPBE, at 450 eV, with the datasets Al, about 15 Å of vacuum and no dipole correction. The structure is r²SCAN's, and in PBEsol and RPBE it's scaled evenly to that method's own bulk volume, without being relaxed again. The self-consistent run, which gives the work function, has a Gaussian smearing of 0.06 eV, and k-points that span 96 Å or more. In its fixed potential we took the bands and their slopes at 1206 k-points in r²SCAN, on a mesh that is 3 times as fine near the Fermi level. Our own script then continued each level linearly across its cell of that mesh, found the chemical potential at 300 K, and averaged the number of open channels over the electrons' energies. The bulk's values are calculated likewise, along the same direction. The nominal thickness is that of a layer that holds the conductor's atoms at the bulk's mean volume for an atom. The excess energy is at 0 K, over as much of the bulk crystal as its atoms make. 1 fΩ m² is 10⁻¹⁵ Ω m², and one quantum is 77.5 µS.", "structure_found_by": "It's a flat cut through the crystal. It keeps r²SCAN's bulk lattice along its plane, in the shortest repeat. PBEsol relaxed all its atoms, both as cut and from a shaken start with no symmetry. The shaken one ended no lower, to within 6 meV, so r²SCAN then relaxed the other. Longer repeats and other packings weren't searched, so it needn't be the lowest form, and a real film might reconstruct or break up. r²SCAN's relaxation has 0.1 eV of smearing, and k-points that span 40 Å or more. With those it also tried a start with parallel moments and one with mixed signs. No moment of 0.1 μB stayed that lowers the cell by 3 meV, so the final runs start with no spin.", "tests": "Our sums gave free electrons' exact conductance within 1% in one, two and three dimensions, but they can miscount at a node or a small gap, usually upwards, unless the mesh there is very fine. Several metals' bulk conductances are within about 1% of those that a second code, our DFT code, gave by another method, and CoSi's and CuAl2's within 3%. A finer mesh moved most tested bulks' by at most about 1%. In seven films, of Cu, Ru, Mo, NiAl, MoP, CoSi and NbAs, a cutoff of 600 eV, 5 Å more vacuum, denser k-points or a finer mesh for the bands moved r²SCAN's conductance by at most 1.1%, its excess energy by 0.4% and its work function by 0.03 eV (0.7%). ", "lab_check": "The conductance hasn't been checked against measurements. The work functions missed our check, on 24 clean faces of ten elements, in films of 1.5 nm or more, against Derry, Kern and Worth's recommended values (as arXiv:1902.07811 quotes them). On average r²SCAN's were 0.28 eV (5.9%) off, PBEsol's 0.20 eV (4.2%) and RPBE's 0.41 eV (8.7%), mostly too low, where our mark was 5%. Their changes between faces were 38 to 43% off, against a mark of 35%, though about 89% had the right sign.", "results": {"r²SCAN": {"ballistic_conductance_along": {"[10-1]": {"in_quanta_of_2e2_over_h_per_nm_of_width": 58.7, "per_area_of_the_cross_section_per_fOhm_m2": 1.16, "the_bulk's_per_fOhm_m2": 1.37, "over_the_bulk's": 0.845, "quanta_with_the_chemical_potential_shifted_by_eV": {"-0.2": 59.2, "-0.1": 58.2, "+0.1": 59.9, "+0.2": 60.6}, "conductivity_over_the_bulk's_if_all_states_had_one_lifetime": 0.714}, "[1-21]": {"in_quanta_of_2e2_over_h_per_nm_of_width": 60.9, "per_area_of_the_cross_section_per_fOhm_m2": 1.21, "the_bulk's_per_fOhm_m2": 1.42, "over_the_bulk's": 0.847, "quanta_with_the_chemical_potential_shifted_by_eV": {"-0.2": 61.4, "-0.1": 60.4, "+0.1": 62.4, "+0.2": 63.3}, "conductivity_over_the_bulk's_if_all_states_had_one_lifetime": 0.714}}, "density_of_states_at_the_chemical_potential_per_eV_and_atom_of_the_conductor": 0.36, "the_bulk's_density_of_states": 0.375, "work_function_eV": 4.1, "excess_energy_eV_per_atom": 0.047, "excess_energy_per_nominal_surface_J_m2": 0.93}, "PBEsol": {"lengths_scaled_by": 1.0072, "ballistic_conductance_along": {"[10-1]": {"in_quanta_of_2e2_over_h_per_nm_of_width": 60.5, "per_area_of_the_cross_section_per_fOhm_m2": 1.19, "the_bulk's_per_fOhm_m2": 1.46, "over_the_bulk's": 0.817, "quanta_with_the_chemical_potential_shifted_by_eV": {"-0.2": 60.1, "-0.1": 60.2, "+0.1": 61.4, "+0.2": 62.5}, "conductivity_over_the_bulk's_if_all_states_had_one_lifetime": 0.674}, "[1-21]": {"in_quanta_of_2e2_over_h_per_nm_of_width": 62.4, "per_area_of_the_cross_section_per_fOhm_m2": 1.23, "the_bulk's_per_fOhm_m2": 1.5, "over_the_bulk's": 0.818, "quanta_with_the_chemical_potential_shifted_by_eV": {"-0.2": 61.7, "-0.1": 61.8, "+0.1": 63.5, "+0.2": 64.7}, "conductivity_over_the_bulk's_if_all_states_had_one_lifetime": 0.674}}, "density_of_states_at_the_chemical_potential_per_eV_and_atom_of_the_conductor": 0.403, "the_bulk's_density_of_states": 0.405, "work_function_eV": 4.11, "excess_energy_eV_per_atom": 0.049, "excess_energy_per_nominal_surface_J_m2": 0.96}, "RPBE": {"lengths_scaled_by": 1.0187, "ballistic_conductance_along": {"[10-1]": {"in_quanta_of_2e2_over_h_per_nm_of_width": 60.0, "per_area_of_the_cross_section_per_fOhm_m2": 1.17, "the_bulk's_per_fOhm_m2": 1.44, "over_the_bulk's": 0.808, "quanta_with_the_chemical_potential_shifted_by_eV": {"-0.2": 59.2, "-0.1": 59.7, "+0.1": 60.8, "+0.2": 62.1}, "conductivity_over_the_bulk's_if_all_states_had_one_lifetime": 0.667}, "[1-21]": {"in_quanta_of_2e2_over_h_per_nm_of_width": 61.8, "per_area_of_the_cross_section_per_fOhm_m2": 1.2, "the_bulk's_per_fOhm_m2": 1.48, "over_the_bulk's": 0.81, "quanta_with_the_chemical_potential_shifted_by_eV": {"-0.2": 60.6, "-0.1": 61.1, "+0.1": 62.9, "+0.2": 64.3}, "conductivity_over_the_bulk's_if_all_states_had_one_lifetime": 0.667}}, "density_of_states_at_the_chemical_potential_per_eV_and_atom_of_the_conductor": 0.41, "the_bulk's_density_of_states": 0.411, "work_function_eV": 3.98, "excess_energy_eV_per_atom": 0.039, "excess_energy_per_nominal_surface_J_m2": 0.74}}, "agreement_on_the_conductance_per_area": {"[10-1]": {"range_across_methods_as_percent_of_their_mean": 2, "it_is": "below the bulk's in every method"}, "[1-21]": {"range_across_methods_as_percent_of_their_mean": 2, "it_is": "below the bulk's in every method"}}, "inside_the_film": {"about": "In r²SCAN. The shares of the conductance along [10-1] weigh each state by its projections on the atoms' spheres, which favour d orbitals.", "layers": 17, "spacings_of_the_top_layers_in_the_bulk_and_here_A": [[2.303, 2.32], [2.303, 2.295], [2.303, 2.309]], "percent_of_the_conductance_by_layer_from_the_top": [["Al", 7.1], ["Al", 6.2], ["Al", 6.0], ["Al", 5.7], ["Al", 5.7], ["Al", 5.5], ["Al", 5.5], ["Al", 5.5], ["Al", 5.5], ["Al", 5.5], ["Al", 5.5], ["Al", 5.5], ["Al", 5.7], ["Al", 5.7], ["Al", 6.0], ["Al", 6.2], ["Al", 7.1]], "surface_states": {"about": "States with over three quarters of their weight within 5 Å of the outermost atoms. We haven't tested which of them are topological.", "percent_of_the_conductance": 0, "percent_of_the_atoms_that_lie_there": 35}}, "structure_in_r²SCAN": {"repeat_A": [[2.8202, 0.0, 0.0], [1.4101, 2.4424, 0.0]], "currents'_directions": {"[10-1]": [1.0, 0.0, 0.0], "[1-21]": [0.0, -1.0, 0.0]}, "atoms_A": [["Al", 1.41, 0.814, 7.466], ["Al", 0.0, 0.0, 9.787], ["Al", 2.82, 1.628, 12.082], ["Al", 1.41, 0.814, 14.39], ["Al", 0.0, 0.0, 16.692], ["Al", 2.82, 1.628, 18.994], ["Al", 1.41, 0.814, 21.292], ["Al", 0.0, 0.0, 23.597], ["Al", 2.82, 1.628, 25.9], ["Al", 1.41, 0.814, 28.203], ["Al", 0.0, 0.0, 30.508], ["Al", 2.82, 1.628, 32.806], ["Al", 1.41, 0.814, 35.108], ["Al", 0.0, 0.0, 37.41], ["Al", 2.82, 1.628, 39.718], ["Al", 1.41, 0.814, 42.013], ["Al", 0.0, 0.0, 44.334]]}, "run_times": ["r²SCAN relaxation of a bulk crystal, in VASP, 2 runs (1 atoms): 12 to 28 s each on 16 vCPUs (AMD EPYC).", "r²SCAN bands of a bulk crystal, in VASP (1 atoms): 173 s on 16 vCPUs (AMD EPYC).", "PBEsol relaxation of a bulk crystal, in VASP, 2 runs (1 atoms): 6 to 7 s each on 16 vCPUs (AMD EPYC).", "PBEsol bands of a bulk crystal, in VASP (1 atoms): 65 s on 16 vCPUs (AMD EPYC).", "RPBE relaxation of a bulk crystal, in VASP, 2 runs (1 atoms): 6 to 8 s each on 16 vCPUs (AMD EPYC).", "RPBE bands of a bulk crystal, in VASP (1 atoms): 56 s on 16 vCPUs (AMD EPYC).", "PBEsol relaxation of a film, in VASP, 2 runs (17 atoms): 105 to 340 s each on 16 vCPUs (AMD EPYC, Intel Xeon).", "r²SCAN relaxation of a film, in VASP (17 atoms): 367 s on 16 vCPUs (AMD EPYC).", "r²SCAN single point of a film, in VASP, 2 runs (17 atoms): 537 to 1,627 s each on 16 vCPUs (AMD EPYC, Intel Xeon).", "r²SCAN bands of a film, in VASP (17 atoms): 6,693 s on 16 vCPUs (AMD EPYC).", "r²SCAN single point of a bulk crystal, in VASP (1 atoms): 369 s on 16 vCPUs (Intel Xeon).", "PBEsol bands of a film, in VASP (17 atoms): 2,782 s on 16 vCPUs (AMD EPYC).", "PBEsol single point of a bulk crystal, in VASP (1 atoms): 59 s on 16 vCPUs (AMD EPYC).", "RPBE bands of a film, in VASP (17 atoms): 3,869 s on 16 vCPUs (AMD EPYC).", "RPBE single point of a bulk crystal, in VASP (1 atoms): 100 s on 16 vCPUs (Intel Xeon)."]}